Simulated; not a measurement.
{"formula": "Sr2PdAu4Sn3", "space_group": "P-4m2", "property": "plasma frequency and Fermi velocity", "method": {"name": "r²SCAN", "program": "Our DFT code and BoltzTraP2 26.3.1", "known_error": "In our tests on 28 metals, its plasma frequencies missed the measured ones by 13% in the median and were mostly too high, most of all in the magnets Fe and FeSn, at 1.7 and 2.6 times the measured."}, "notes": ["BoltzTraP2 interpolated the bands from 544 irreducible k-points. The sums over the Fermi surface are at 300 K, without spin–orbit coupling. The plasma frequency is Drude's, unscreened. All electrons are taken to have one mean free path λ, which isn't calculated. Correlations that make electrons heavier are left out."], "values": {"plasma_frequency_eV": 4.66, "rms_fermi_velocity_1e5_m_per_s": 7.03, "resistivity_times_mean_free_path_1e-16_ohm_m2": 16.4, "lowest_plasma_frequency_eV": 3.45, "highest_plasma_frequency_eV": 5.16, "resistivity_times_mean_free_path_along_best_axis_1e-16_ohm_m2": 13.3, "resistivity_times_mean_free_path_along_worst_axis_1e-16_ohm_m2": 30.8}, "structure": {"cell": {"a": 4.585, "c": 11.426}, "sites": [["Sr", "2g", 0, 0.5, 0.243], ["Pd", "1a", 0, 0, 0], ["Au", "1c", 0.5, 0.5, 0.5], ["Au", "1d", 0, 0, 0.5], ["Au", "2g", 0, 0.5, 0.8653], ["Sn", "1b", 0.5, 0.5, 0], ["Sn", "2g", 0, 0.5, 0.6321]], "relaxed_in": "r²SCAN", "starting_structure": "a calculated one from the Alexandria database"}, "ground_state": {"method": "r²SCAN", "program": "our DFT code", "energy_above_hull_meV_per_atom": 62, "magnetic_order": "none"}, "repeats": [{"of": "a sum over the Fermi surface", "report": ["Fermi surface at 300 K, on the structure that our DFT code relaxed, by BoltzTraP2 on VASP's bands in r²SCAN without spin–orbit coupling.", "The plasma frequency is 5.16 eV in the ab plane and 3.46 along c, with a root mean square of 4.66. The root-mean-square velocity is 7.04 × 10⁵ m/s. On its own k-mesh and at 300 K, this sum has 0.40 states per eV and atom at the Fermi level.", "With one mean free path for all electrons, the resistivity times that path is 13.3 × 10⁻¹⁶ Ω m² in the ab plane and 30.9 along c, with a harmonic mean of 16.4.", "Each run chooses its own uniform k-mesh, which here has 6,272 points, so part of any difference from another run may be the mesh's."], "run_times": {"this_calculation": ["BoltzTraP2, band interpolation and Boltzmann transport, 4 runs (10 atoms, 6 bands): from 7 s (40 irreducible k-points) to 11 s (544 irreducible k-points) on 4 vCPUs (AMD EPYC), summing to 33 s."]}}], "notes_on_the_results": {"notes": ["The plasma frequency is 5.16 eV in the ab plane and 3.45 along c, with a root mean square of 4.66. On their own k-mesh, these sums have 0.40 states per eV and atom at the Fermi level.", "The resistivity times λ is 13.3 × 10⁻¹⁶ Ω m² in the ab plane and 30.8 along c, with a harmonic mean of 16.4."]}, "run_times": {"this_property": ["Our DFT code, r²SCAN single point with band energies (10 atoms, 196 k-points, bands at 40 k-points): 24 s on 4 vCPUs (AMD EPYC).", "Our DFT code, r²SCAN single point with band energies, 6 runs (10 atoms, 196 k-points): from 10 s (bands at 92 k-points) to 99 s (bands at 544 k-points) on 16 vCPUs, summing to 4.3 min.", "BoltzTraP2, band interpolation and Boltzmann transport, 4 runs (10 atoms, 6 bands): from 8 s (40 irreducible k-points) to 10 s (544 irreducible k-points) on 4 vCPUs (AMD EPYC), summing to 35 s.", "Together these used 72 vCPU-minutes."]}}